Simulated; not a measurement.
{"formula": "C15H8N2OS", "space_group": "P2_1", "property": "Bader charges", "method": {"name": "r²SCAN+rVV10, with Bader's analysis of the density", "program": "our DFT code", "known_error": "In our tests on over 100 crystals, our DFT code's and VASP's mean charges of an element differed by 0.01 e in the median, and by about 0.3 e at most, in perchlorates, where our DFT code's match a calculation with all the electrons."}, "notes": ["Sites are numbered by element in the order of the structure's list, and are given only where an element's atoms differ by 0.05 e or more.", "A Bader charge is not an oxidation state: in a salt it's usually smaller, and in an alloy it also counts how the atoms share the space.", "Our own script averages the atoms' charges, and gives any maximum of the density on a bond between two like atoms of a non-metal or metalloid to those atoms."], "caution": "The crystal's structure or ground state is in some doubt; see the notes after the results.", "structure": {"cell": {"a": 11.718, "b": 3.727, "c": 13.977, "beta": 106.89}, "sites": [["C", "2a", 0.0986, 0, 0.3494], ["C", "2a", 0.1075, 0.0498, 0.4491], ["C", "2a", 0.14, 0.6111, 0.0411], ["C", "2a", 0.1435, 0.688, 0.8689], ["C", "2a", 0.1886, 0.1195, 0.3091], ["C", "2a", 0.2008, 0.5788, 0.9669], ["C", "2a", 0.2031, 0.6634, 0.7969], ["C", "2a", 0.2094, 0.2192, 0.5104], ["C", "2a", 0.2902, 0.2866, 0.3679], ["C", "2a", 0.3008, 0.3319, 0.4691], ["C", "2a", 0.3178, 0.4459, 0.9934], ["C", "2a", 0.3204, 0.5382, 0.8231], ["C", "2a", 0.3354, 0.4366, 0.6465], ["C", "2a", 0.3771, 0.4312, 0.9212], ["C", "2a", 0.3921, 0.5389, 0.7513], ["H", "2a", 0.022, 0.8612, 0.3013], ["H", "2a", 0.0389, 0.9565, 0.4809], ["H", "2a", 0.0537, 0.7942, 0.851], ["H", "2a", 0.1605, 0.7529, 0.7212], ["H", "2a", 0.1782, 0.0763, 0.2306], ["H", "2a", 0.3588, 0.3778, 0.3358], ["H", "2a", 0.3612, 0.3598, 0.0695], ["H", "2a", 0.4682, 0.3352, 0.9396], ["O", "2a", 0.4979, 0.6228, 0.7781], ["N", "2a", 0.091, 0.6425, 0.1015], ["N", "2a", 0.2312, 0.2855, 0.6105], ["S", "2a", 0.4171, 0.5106, 0.562]], "relaxed_in": "r²SCAN+rVV10", "starting_structure": "a measured one from the Crystallography Open Database"}, "values": {"mean_charges_e": {"C": 0.18, "H": 0.09, "O": -1.16, "N": -1.26, "S": 0.28}, "charges_of_unlike_sites_e": {"C1": -0.02, "C2": -0.03, "C3": 0.94, "C4": 0.0, "C5": -0.01, "C6": 0.08, "C7": -0.01, "C8": 0.49, "C9": 0.01, "C10": -0.24, "C11": -0.01, "C12": -0.04, "C13": 0.49, "C14": -0.02, "C15": 1.03, "H1": 0.06, "H2": 0.07, "H3": 0.13, "H4": 0.1, "H5": 0.1, "H6": 0.09, "H7": 0.12, "H8": 0.08}, "mean_basin_volumes_Å3": {"C": 10.1, "H": 6.4, "O": 19.7, "N": 19.0, "S": 22.8}}, "ground_state": {"method": "r²SCAN+rVV10", "program": "our DFT code", "energy_above_hull_meV_per_atom": 273, "magnetic_order": "none"}, "notes_on_the_results": {"notes": ["The basins leave out 3% of the cell, where the density is under 0.001 electrons per bohr³.", "The remaining notes are on the crystal's structure and ground state.", "In our tests on crystals of molecules, so narrow a gap in r²SCAN+rVV10 was typically 25 to 40% narrower than HSE06's, which may itself be too narrow."]}, "run_times": {"this_property": ["Our DFT code, r²SCAN+rVV10 single point with Bader charges (54 atoms, 72 k-points): 52 s on 16 vCPUs (Intel Xeon)."]}}